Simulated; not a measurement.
{"formula": "Ni3Cu", "space_group": "Pm-3m", "property": "lattice thermal conductivity", "of": {"temperature_K": 300}, "method": {"name": "the phonons' Boltzmann equation with three-phonon, four-phonon and isotope scattering but none by electrons or spins, and wave-like tunnelling between branches, on forces from r²SCAN", "program": "The DFT code, phono3py 4.13 and FourPhonon 1.3, with our own scripts for the force constants", "known_error": "In our test on six metals, against the lattice's part in published calculations that have the electrons' scattering, three came within 15% and three were about 2 to 4 times too high, and four carbides and nitrides that we checked for their high values were 4 to 9 times too high."}, "notes": ["The conductivity is the ordered model's. Scattering by disorder is left out, so the disordered alloy's may be several times lower, above all where it mixes unlike masses.", "The conductivity is a mean over directions, for the perfect lattice as it is at 0 K, whether or not that survives to this temperature.", "The force constants were fitted to the forces in 72 randomly displaced supercells, without the long-range forces of Born charges, which need a gap.", "The forces are those of the ferromagnetic state that was calculated, at 0 K. Heat that the spins carry is left out, and so is their scattering of phonons. That scattering would lower the lattice's part, above all where the spins are disordered.", "In r²SCAN the crystal has no gap, or one of under 0.1 eV. Heat that electrons carry, which is most of a good metal's, is left out, and so is their scattering of phonons. In our test, InAs, InSb and black phosphorus, whose calculated gaps are under 0.1 eV, came within 13% of their measured conductivities. Cu, TiC and θ-TaN came within 15% of the lattice's part in published calculations that have that scattering, but W was 4 times as high. Al was about 2 to 3.5 times as high as published even without it. TiN, HfN, TaC and NbC, which were checked for their high values, were 4 to 9 times as high as published lattice parts.", "The strongest bonds set the cubic forces' share, which says little of a loosely held atom.", "The carriers' medians are weighted by the heat that each mode carries, and that of the free path needn't be the product of the other two. These medians follow whichever modes still carry the heat, so more scattering can raise them.", "Branches are counted from the lowest at each wavevector.", "The phonons' mesh has 3,375 wavevectors, and a listed mode's share of the heat is that of all its equivalent wavevectors together. The modes nearest Γ also stand for the longer waves that the mesh misses, so their shares, and those of the lowest frequencies, depend on the mesh.", "Tunnelling between branches is in the conductivity, and is left out of the shares of the heat and of the medians. Tunnelling isn't calculated again for any figure in grains, with one isotope or without four-phonon scattering.", "The grains' walls are taken to scatter every phonon.", "The heat capacity and the diffusivity too are the vibrations' alone.", "The supercells' electrons are smeared by 0.2 eV, which weakens any anomaly that comes from the Fermi surface.", "Wavevectors q are in the reciprocal axes of the conventional cell.", "The remaining notes are on the crystal's structure and ground state.", "r²SCAN can give a metal moments that are too large, or that the real one lacks, and can choose the wrong order."], "caution": "The crystal's structure or ground state is in some doubt; see the notes after the results.", "structure": {"cell": {"a": 3.497}, "sites": [["Ni", "3c", 0, 0.5, 0.5], ["Cu", "1a", 0, 0, 0]], "relaxed_in": "r²SCAN", "starting_structure": "an ordered model of a disordered alloy, made by putting other elements into a structure from the Materials Project or the Crystallography Open Database and relaxing it with the learned potential PET-OMat"}, "values": {"conductivity_W_per_m_K": 24, "isotopically_pure_conductivity_W_per_m_K": 27, "conductivity_in_100_nm_grains_W_per_m_K": 19, "lattice_thermal_diffusivity_mm2_per_s": 6.8, "isochoric_heat_capacity_MJ_per_m3_K": 3.56, "heat_carriers": {"median_free_path_nm": 14, "median_speed_km_per_s": 2.8, "median_lifetime_ps": 5.0, "percent_of_heat_capacity_that_carries_half_the_heat": 12}, "frequency_below_which_heat_is_carried_cm-1": {"50%": 160, "90%": 221}, "percent_of_heat_by_frequency_cm-1": {"0 to 50": 8, "50 to 75": 6, "75 to 100": 6, "100 to 125": 9, "125 to 150": 13, "150 to 175": 17, "175 to 200": 19, "200 to 225": 12, "225 to 250": 5, "over 250": 2}, "percent_of_heat_by_branch": {"1": 16, "2": 15, "3": 25, "4": 8, "5": 9, "6": 7, "7 to 12": 20}, "modes_that_carry_the_most_heat": [{"branch": 3, "at": "q = (1/15, 0, 0)", "equivalent_wavevectors": 6, "frequency_cm-1": 34, "speed_km_per_s": 5.3, "lifetime_ps": 92, "percent_of_heat": 3.5}, {"branch": 3, "at": "q = (1/15, 1/15, 0)", "equivalent_wavevectors": 12, "frequency_cm-1": 55, "speed_km_per_s": 6.0, "lifetime_ps": 20, "percent_of_heat": 1.6}, {"branch": 3, "at": "q = (1/5, 2/15, 1/15)", "equivalent_wavevectors": 48, "frequency_cm-1": 139, "speed_km_per_s": 5.3, "lifetime_ps": 5.2, "percent_of_heat": 1.0}, {"branch": 3, "at": "q = (2/15, 1/15, 0)", "equivalent_wavevectors": 24, "frequency_cm-1": 83, "speed_km_per_s": 5.7, "lifetime_ps": 8.1, "percent_of_heat": 0.9}, {"branch": 1, "at": "q = (2/15, 1/15, 0)", "equivalent_wavevectors": 24, "frequency_cm-1": 39, "speed_km_per_s": 3.7, "lifetime_ps": 18, "percent_of_heat": 0.9}, {"branch": 3, "at": "q = (4/15, 2/15, 1/15)", "equivalent_wavevectors": 48, "frequency_cm-1": 162, "speed_km_per_s": 4.8, "lifetime_ps": 5.3, "percent_of_heat": 0.9}, {"branch": 5, "at": "q = (4/15, 1/5, 2/15)", "equivalent_wavevectors": 48, "frequency_cm-1": 192, "speed_km_per_s": 4.4, "lifetime_ps": 6.2, "percent_of_heat": 0.8}, {"branch": 3, "at": "q = (1/5, 1/15, 0)", "equivalent_wavevectors": 24, "frequency_cm-1": 111, "speed_km_per_s": 5.3, "lifetime_ps": 7.6, "percent_of_heat": 0.7}], "heat_capacity_weighted_anharmonic_linewidth_percent_of_frequency": 0.82, "cubic_forces_at_classical_thermal_displacements_percent_of_harmonic": 16, "four_phonon_percent_of_heat_carrying_phonons_scattering": 14, "tunnelling_percent_of_conductivity": 1}, "ground_state": {"method": "r²SCAN", "program": "dft", "energy_above_hull_meV_per_atom": 54, "magnetic_order": "ferromagnetic"}, "notes_on_the_results": {"notes": ["The conductivity would be 22% higher without four-phonon scattering, and 12% lower in the relaxation-time approximation.", "Our own correction for the longest sound waves, which phono3py's mesh samples poorly, gives 3% of the conductivity.", "A separate calculation of its harmonic spectrum, by frozen waves, found no imaginary mode at its own wavevectors.", "The remaining notes are on the crystal's structure and ground state.", "Another structure of this formula, one from Alexandria in space group R-3m, lies 28 meV per atom below the crystal."]}, "run_times": {"this_property": ["Drawing of randomly displaced supercells: 1 s on 4 vCPUs (AMD EPYC).", "r²SCAN single point, 76 runs (spin-polarised): from 18 s (16 atoms, 4×4×4 k-mesh) to 3.3 min (32 atoms, 4×4×4 k-mesh) on 16 vCPUs, summing to 77 min.", "phono3py and FourPhonon, phonon Boltzmann transport with three-phonon scattering and randomly sampled four-phonon processes, after a fit of force constants to given forces (4 atoms, 3,375 three-phonon q-points): 97 s on 16 vCPUs (Intel Xeon).", "Together these used 21 vCPU-hours."]}}